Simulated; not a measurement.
{"formula": "Ca2Au2InAl3", "space_group": "Cm", "property": "surface energy and work function", "of": {"face": "(0 0 1)", "terminations": ["half a plane of Al, with CaAu at 1.47 Å beneath it as cut", "half a plane of Al, with In at 0.76 Å beneath it as cut"]}, "method": {"name": "r²SCAN on a slab", "program": "dft", "known_error": "In our r²SCAN tests, work functions were 0.2 eV too low on average and up to 0.7 (37 faces of 16 crystals), and five elements' mean surface energies within 21% of measurement; compounds' are untested."}, "notes": ["The surface stress is rough: in our test on one face of a metal, it went from 0.8 to 1.9 N/m with the mesh and the thickness.", "The cut leaves half of one plane on each side, and a face that ends in a whole plane can have very different values.", "The slab's two sides differ, so its energy and stress are their means, and any pair of numbers is in the order of the terminations.", "The slab is bare and stoichiometric. A learned potential (PET-OMat) chose its cut and starting positions, from which r²SCAN relaxed it, with its middle held. A reconstruction may have been missed, and no other thickness was tried.", "The values leave out spin–orbit coupling."], "structure": {"cell": {"a": 10.521, "b": 4.41, "c": 7.193, "beta": 90.42}, "sites": [["Ca", "2a", 0, 0, 0], ["Ca", "2a", 0.1455, 0, 0.515], ["Au", "2a", 0.2794, 0, 0.004], ["Au", "2a", 0.8548, 0, 0.5289], ["In", "2a", 0.4459, 0, 0.3125], ["Al", "2a", 0.4298, 0, 0.709], ["Al", "2a", 0.71, 0, 0.8217], ["Al", "2a", 0.7238, 0, 0.2065]], "relaxed_in": "r²SCAN", "starting_structure": "a calculated one from the Open Quantum Materials Database", "slab": {"atoms": 32, "thickness_A": 14.4, "surface_cell": {"a": 4.41, "b": 10.52, "gamma": 90.0}}}, "values": {"mean_surface_energy_J_per_m2": 1.11, "work_function_eV": [3.63, 4.21], "mean_tensile_surface_stress_averaged_over_directions_N_per_m": 0.9, "outer_atoms_move_out_from_slab_middle_A": [{"Al": -0.21}, {"Al": -0.35}]}, "ground_state": {"method": "r²SCAN", "program": "dft", "energy_above_hull_meV_per_atom": 33, "magnetic_order": "none"}, "notes_on_the_results": {"notes": ["The cut breaks 10.8 Ca–Al (3.24 to 3.54 Å), 8.6 Ca–In (3.20 Å), 6.5 Au–Al (2.69 to 2.71 Å), 6.5 In–Al (3.03 to 3.30 Å), 4.3 Au–In (2.82 Å) and 2.2 Al–Al (2.77 Å) bonds per nm², for the two new faces together.", "Another cut of this face gives 1.09 J/m², as the mean of its two sides."]}, "run_times": {"this_property": ["The learned potential PET-OMat, first guess at the structure, which DFT may not use (8 atoms): 8 s on 4 vCPUs (AMD EPYC).", "The learned potential PET-OMat, screening and relaxations of candidate slabs, 3 runs (at most 112 atoms): from 23 s (1 face) to 3.1 min (14 faces) on 16 vCPUs, summing to 4.0 min.", "r²SCAN relaxation in a fixed cell, 4 runs (cell with vacuum): from 27 s (16 atoms, 81 k-points, 5 steps) to 1.9 min (40 atoms, 24 k-points, 5 steps) on 16 vCPUs, summing to 3.8 min.", "r²SCAN single point, 8 runs: from 16 s (8 atoms, 1,440 k-points) to 2.8 min (40 atoms, 48 k-points, cell with vacuum) on 16 vCPUs, summing to 7.0 min.", "Together these used 3.9 vCPU-hours.", "These runs were for 4 cuts of its faces together."]}}